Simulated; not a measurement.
{"formula": "Ba3Pb2SbO9", "space_group": "P-1", "property": "electric field gradients and quadrupole couplings", "method": {"name": "r²SCAN", "program": "dft", "known_error": "In our tests on 74 crystals, 83 quadrupole couplings of various elements lay typically 10% from the measured ones, and within 25% four times in five, though small ones can be far off."}, "notes": ["Spin–orbit coupling is left out, which can move the gradients at and beside Pb and Sb. In our tests it moved some heavy elements' by next to nothing, and Bi's in Bi₂Se₃ by over half."], "caution": "Some of these results are doubtful; see the notes after them.", "structure": {"cell": {"a": 6.019, "b": 6.021, "c": 13.559, "alpha": 77.19, "beta": 77.28, "gamma": 90}, "sites": [["Ba", "2i", 0.085, 0.5838, 0.8312], ["Ba", "2i", 0.2499, 0.7507, 0.5], ["Ba", "2i", 0.4153, 0.9148, 0.1688], ["Pb", "1a", 0, 0, 0], ["Pb", "1e", 0.5, 0.5, 0], ["Pb", "2i", 0.3319, 0.332, 0.3361], ["Sb", "2i", 0.167, 0.1671, 0.6659], ["O", "2i", 0.0401, 0.5718, 0.3397], ["O", "2i", 0.0901, 0.0985, 0.8208], ["O", "2i", 0.0917, 0.0426, 0.334], ["O", "2i", 0.1983, 0.2929, 0.0024], ["O", "2i", 0.2451, 0.2362, 0.5089], ["O", "2i", 0.2952, 0.8017, 0.9977], ["O", "2i", 0.3768, 0.9085, 0.6661], ["O", "2i", 0.4159, 0.4239, 0.1683], ["O", "2i", 0.4281, 0.3796, 0.6605]], "relaxed_in": "r²SCAN", "starting_structure": "a guess, made by putting other elements into another crystal's structure, and relaxing or resizing it with learned potentials"}, "values": {"sites": null}, "ground_state": {"method": "r²SCAN", "program": "dft", "energy_above_hull_meV_per_atom": 0, "magnetic_order": "none"}, "notes_on_the_results": {"notes": ["The gradients are for atoms at rest. Vzz is the tensor's principal value of largest size, in 10²¹ V/m², and η its asymmetry. C_Q is the size of eQVzz/h, for ¹²¹Sb, which has spin 5/2 and Q = −543 mb (Stone, IAEA, INDC(NDS)-0833, 2021). A site's number counts its element's sites in the structure's order. None is given as a value, since a gradient at Sb didn't settle.", "The gradient at Sb didn't settle, since its Vzz of about +0.81 changes by 0.29 on a coarser mesh of k-points.", "Vzz at other sites: Ba1 −5.19 (with η = 0.93, so of unsure sign), Ba2 −2.97, Ba3 −5.24 (with η = 0.89, so of unsure sign), Pb1 +34.5, Pb2 −2.10, Pb3 −14.1, O1 +12.1, O2 +11.5, O3 +12.1, O4 +12.9, O5 +13.1, O6 +12.9, O7 +12.2, O8 +13.7, O9 +12.1.", "At another element's site that isn't called unsure, a coarser mesh of k-points may change the gradient by up to a quarter, or by 0.04 × 10²¹ V/m² where it is small.", "The remaining notes are on the crystal's structure and ground state.", "By the formula's charges, its Sb has a partly filled s shell, so in the real crystal those ions may split into two valences and open a gap. In our tests BaBiO₃, SrBiO₃ and BiO₂ were metals with one Bi site, but had gaps in lower forms with two."]}, "run_times": {"this_property": ["r²SCAN single point with electric field gradients, 2 runs (30 atoms): 44 s (147 k-points) and 86 s (270 k-points) on 16 vCPUs (Intel Xeon)."]}}